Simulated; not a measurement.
{"formula": "Ag3OsI2Br6", "space_group": "C2/m", "property": "relaxed structure and formation energy", "method": {"name": "r²SCAN+rVV10", "program": "dft"}, "notes": ["A learned potential took the relaxation's first steps, and DFT finished it. No distortion of lower symmetry was looked for, except any that an order of spins or orbitals brings, so the crystal may be unstable against one.", "The values with spin–orbit coupling rest on a further run, with no atom moved and the spins started along c. All the others leave it out.", "The hull is built from a list of measured and predicted phases of these elements, in the same method. Most of those were relaxed by a learned potential and then loosely by DFT, which in a few left the potential's cell as it was.", "In our tests the cohesive energies of 22 transition metals missed by 0.4 eV per atom on average, and a compound carries its elements' errors in proportion.", "A label such as Ag1 counts that element's sites, in the structure's order.", "Our list of phases has no other structure of this formula, so none was compared.", "Without a U, r²SCAN+rVV10 can turn an insulating oxide or halide with moments into a metal.", "The magnetic orders were compared without spin–orbit coupling, which is strong on Os, and can change which is lowest.", "r²SCAN+rVV10 can give a metal moments that are too large, or that the real one lacks, and can choose the wrong order."], "caution": "Some of these results are doubtful; see the notes after them.", "structure": {"cell": {"a": 14.54, "b": 7.685, "c": 6.064, "beta": 92.84}, "sites": [["Ag", "2a", 0, 0, 0], ["Ag", "4f", 0.25, 0.25, 0.5], ["Os", "2d", 0, 0.5, 0.5], ["I", "4i", 0.1812, 0, 0.1994], ["Br", "4i", 0.3668, 0, 0.7394], ["Br", "8j", 0.0769, 0.2709, 0.7298]], "relaxed_in": "r²SCAN+rVV10", "before_relaxation": {"source": "a calculated one from the Alexandria database", "space_group": "C2/m", "cell": {"a": 14.792, "b": 7.965, "c": 6.313, "beta": 96.27}, "sites": [["Ag", "2a", 0, 0, 0], ["Ag", "4f", 0.25, 0.25, 0.5], ["Os", "2d", 0, 0.5, 0.5], ["I", "4i", 0.1766, 0, 0.2161], ["Br", "4i", 0.3703, 0, 0.7219], ["Br", "8j", 0.0789, 0.2775, 0.7291]]}}, "values": {"formation_energy_eV_per_atom": -0.279, "energy_above_hull_meV_per_atom": 7, "cohesive_energy_eV_per_atom": 2.77, "band_gap_eV": 0.0, "states_at_fermi_level_per_eV_per_atom": 0.2, "unenhanced_sommerfeld_coefficient_mJ_per_K2_per_mol_of_atoms": 0.47, "density_g_per_cm3": 6.12, "volume_Å3_per_atom": 28.2, "magnetic_order": "antiferromagnetic", "kind_of_order_is_decided_in_this_method": true, "net_moment_μB_per_formula_unit": 0.0, "formation_energy_with_spin_orbit_eV_per_atom": -0.277, "band_gap_with_spin_orbit_eV": 0.0, "states_at_fermi_level_with_spin_orbit_per_eV_per_atom": 0.33, "dimensions_of_bonding": 3, "is_polar": false, "nearest_neighbours_Å": {"Os–Br": 2.48, "Ag–I": 2.8}, "neighbours": {"Ag1": "2 I at 2.84 Å and 4 Br at 2.91 Å [AgI₂Br₄ octahedron, angles 82 to 98°]", "Ag2": "2 I at 2.80 Å and 4 Br (2 at 2.90 and 2 at 2.94 Å) [AgI₂Br₄ octahedron, angles 73 to 107°]", "Os": "6 Br at 2.48 Å [OsBr₆ octahedron]", "I": "3 Ag (2 at 2.80 and 1 at 2.84 Å)", "Br1": "1 Os at 2.48 Å and 2 Ag at 2.90 Å", "Br2": "1 Os at 2.48 Å and 2 Ag at 2.91 and 2.94 Å"}, "shortest_distances_of_other_pairs_Å": {"Ag–Ag": 3.84}, "lowest_mixture_of_other_formulas": [{"formula": "AgBr", "space_group": "Fm-3m", "share_of_atoms": 0.5, "formation_energy_eV_per_atom": -0.436, "structure_is_from": "the Materials Project"}, {"formula": "OsBr4", "space_group": "Cmmm", "share_of_atoms": 0.312, "formation_energy_eV_per_atom": -0.218, "structure_is_by_analogy": true}, {"formula": "I2", "share_of_atoms": 0.167}, {"formula": "Os", "share_of_atoms": 0.021}], "energy_above_that_mixture_meV_per_atom": 7}, "notes_on_the_results": {"notes": ["The states at the Fermi level are averaged over about 0.1 eV. Its bands overlap so little that this average may be what gives it most of them, so they and the Sommerfeld coefficient are only rough.", "Through its 2 I and 4 Br, Ag1 shares corners with 8 Ag (Ag–I/Br–Ag 125 to 126°) and 4 Os. Through its 2 I and 4 Br, Ag2 shares edges with 2 Ag and 2 Os, and corners with 4 Ag (Ag–I/Br–Ag 125 to 126°). Through its 6 Br, Os shares edges with 4 Ag, and corners with 4 Ag.", "The formation energy is relative to fcc Ag, hcp Os, solid I₂ and solid Br₂.", "Any gap is under 0.05 eV, as the valence and conduction bands touch or nearly do.", "With spin–orbit coupling it has no gap, as the valence and conduction bands overlap by at least 0.08 eV. Without it there is none, as they touch."], "on_the_method": {"known_error": "On compounds with a large volume per atom in our tests, it missed measured formation enthalpies by 0.06 eV per atom and volumes by 1.7% on average. Its competing phases and elements may have used any of our builds. Put on one zero, their energies agreed within 0.13 meV per atom in nine of ten, but about one magnetic run in fifty ended in another state."}}, "run_times": {"relaxation_and_ground_state": ["The learned potential PET-MAD, first guess at the structure, which DFT may not use (12 atoms): 18 s on 4 vCPUs (AMD EPYC).", "r²SCAN+rVV10 single point, 2 runs (12 atoms): 14 s (30 k-points, spin-polarised) and 15 s (60 k-points, light settings) on 4 vCPUs (Intel Xeon).", "r²SCAN+rVV10 single point, 18 runs (spin-polarised): from 7 s (12 atoms, 60 k-points, light settings) to 47 s (24 atoms, 144 k-points) on 16 vCPUs, summing to 6.0 min.", "r²SCAN+rVV10 relaxation (12 atoms, 120 k-points, spin-polarised, 7 steps): 36 s on 16 vCPUs (Intel Xeon).", "r²SCAN+rVV10 single point with band energies, 2 runs (24 atoms, 144 k-points, spin-polarised): 1.7 min (bands at 34 k-points) and 2.7 min (bands at 108 k-points) on 16 vCPUs (Intel Xeon).", "r²SCAN+rVV10 single point with density of states (24 atoms, 36 k-points, 288-point k-mesh for the density of states, spin-polarised): 2.3 min on 16 vCPUs (Intel Xeon).", "r²SCAN+rVV10+SOC single point with density of states (24 atoms, 36 k-points, 288-point k-mesh for the density of states): 3.0 min on 16 vCPUs (Intel Xeon).", "r²SCAN+rVV10+SOC single point with band energies (24 atoms, 36 k-points, bands at 10 k-points): 2.2 min on 16 vCPUs (Intel Xeon).", "Together these used 5.0 vCPU-hours."]}}